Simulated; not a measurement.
{"formula": "CaIn2SnTe4", "space_group": "P2/m", "property": "band gap", "method": {"name": "HSE06, without phonons or spin–orbit coupling, but for the values that name the coupling", "program": "dft", "known_error": "In our tests HSE06 closed several narrow gaps, of up to 0.3 eV, and an optical one of 0.75 eV. A zero can also be false where the real crystal has a lower symmetry."}, "notes": ["The calculation keeps the crystal's symmetry, so it could miss a gap that needs orbitals or charges to order, or atoms to pair."], "values": {"band_gap_eV": 0.0, "band_gap_with_spin_orbit_eV": 0.0}, "structure": {"cell": {"a": 7.673, "b": 4.404, "c": 7.761, "beta": 109}, "sites": [["Ca", "1a", 0, 0, 0], ["In", "1f", 0, 0.5, 0.5], ["In", "1g", 0.5, 0, 0.5], ["Sn", "1e", 0.5, 0.5, 0], ["Te", "2m", 0.2475, 0, 0.7469], ["Te", "2n", 0.2491, 0.5, 0.252]], "relaxed_in": "r²SCAN+rVV10", "starting_structure": "a calculated one from the Alexandria database"}, "ground_state": {"method": "r²SCAN+rVV10", "program": "dft", "energy_above_hull_meV_per_atom": 96, "band_gap_eV": 0.0, "band_gap_with_spin_orbit_eV": 0.0, "magnetic_order": "none"}, "notes_on_the_results": {"notes": ["When HSE06 is made self-consistent with spin–orbit coupling, there is still no gap."]}, "run_times": {"this_property": ["HSE06 single point with band energies (8 atoms, 54 k-points, bands at 13 k-points): 23 s on 16 vCPUs (AMD EPYC).", "r²SCAN+SOC single point with band energies (8 atoms, 120 k-points, with a search for the band edges over many further k-points): 37 s on 16 vCPUs (AMD EPYC).", "HSE06+SOC single point with band energies (8 atoms, 54 k-points, bands at 3 k-points): 95 s on 32 vCPUs (AMD EPYC).", "r²SCAN single point (8 atoms, 36 k-points): 10 s on 4 vCPUs (AMD EPYC).", "r²SCAN single point (8 atoms, 384 k-points): 13 s on 16 vCPUs (AMD EPYC).", "r²SCAN single point with band energies (8 atoms, 200 k-points, bands at 269 k-points): 15 s on 16 vCPUs (AMD EPYC).", "Together these used 75 vCPU-minutes."]}}